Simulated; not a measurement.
{"formula": "CaLa5N6", "space_group": "C2/m", "property": "magnetic ground state among collinear orders", "method": {"name": "r²SCAN", "program": "dft", "known_error": "On metals with no moment on V to Ni or in an f shell in our tests, it told rightly whether a magnet has a net moment or is an antiferromagnet in 4 of 7, gave moments to 7 of 18 that have no magnetic order, and made weak magnets' moments several times too large. Its competing phases and elements may have used any of our builds. Put on one zero, their energies agreed within 0.13 meV per atom in nine of ten, but about one magnetic run in fifty ended in another state."}, "notes": ["The moments are spins alone, and a site's is that within a sphere whose radius is about 0.4 of its atom's shortest bond.", "A label such as N2 counts that element's sites, in the structure's order."], "caution": "Some of these results are doubtful; see the notes after them.", "values": {"magnetic_order": "antiferromagnetic", "kind_of_order_is_decided_in_this_method": false, "net_moment_μB_per_formula_unit": 0.0, "site_moments_μB": {"N2": [0.2, -0.2]}, "list_of_orders": [{"order": "the ground state's order (spins opposed in all of the N2–N2 pairs at 3.63 Å, none at 3.82 Å and all at 3.85 Å)", "energy_meV_per_magnetic_atom": -1.6}, {"order": "spins opposed in all of the N2–N2 pairs at 3.63 Å, none at 3.82 Å and none at 3.85 Å", "energy_meV_per_magnetic_atom": -0.8}, {"order": "spins opposed in none of the N2–N2 pairs at 3.63 Å, none at 3.82 Å and all at 3.85 Å", "energy_meV_per_magnetic_atom": -0.2}, {"order": "parallel spins", "energy_meV_per_magnetic_atom": 0}]}, "structure": {"cell": {"a": 6.343, "b": 11.305, "c": 6.341, "beta": 107.19}, "sites": [["Ca", "2a", 0, 0, 0], ["La", "2d", 0, 0.5, 0.5], ["La", "4g", 0, 0.3352, 0], ["La", "4h", 0, 0.1632, 0.5], ["N", "4i", 0.2549, 0, 0.7466], ["N", "8j", 0.2451, 0.3295, 0.7468]], "relaxed_in": "r²SCAN", "starting_structure": "a calculated one from the Alexandria database"}, "ground_state": {"method": "r²SCAN", "program": "dft", "energy_above_hull_meV_per_atom": 49}, "notes_on_the_results": {"notes": ["By their coarse meshes of k-points, the list's energies can be several meV off.", "The magnetic order is undecided, since the lowest states are too close to rank with confidence. One of them has a net moment of 1.0 μB per formula unit, and the values are for another. Spins are opposed in all of the N2–N2 pairs at 3.63 Å and in all at 3.65 Å. The spins form alternating (010) layers, 1.8 to 3.9 Å apart. DFT often gives a metal weak moments that the real one lacks, so this one's may not be real.", "This is the lowest state found from 19 collinear starts. The list's distances and energies, per magnetic atom, are from rougher runs with fewer k-points, on the structure relaxed from parallel spins. With the full k-points, and relaxed only where that promised a gain, this state lies 0.2 meV per magnetic atom below parallel spins. Relaxing this order promised next to no gain, so its structure is the one to which the parallel start relaxed. The list leaves out the state without moments, which lies at +13.5. The atoms that count as magnetic here are 2/3 of the N.", "The ground state's Fermi level lies about 0.4 eV below a gap of about 0.4 eV, with 1 hole between them for every 12 atoms."]}}